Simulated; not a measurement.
{"formula": "Zn2Al2S5", "space_group": "P2_1", "property": "spontaneous polarisation and its reversal", "method": {"name": "r²SCAN, by the Berry phase along a path from a relaxed non-polar structure, at 0 K", "program": "The DFT code, with our own scripts for that structure, the path, the branch and the barrier", "known_error": "In our tests on 22 ferroelectric phases, the polarisation at 0 K was typically 28% from the one measured at finite temperature and usually too high, by half or more in all five with barriers under 5 meV per atom. At worst it was 6.6 times the measured one in SrBi₂Ta₂O₉ and 3.5 times in Sn₂P₂S₆, or 1.9 and 2.3 times other published values, which we took up only after seeing those misses. No measurement tests the barrier or the field."}, "notes": ["The polarisation is the change from the reference, a non-polar structure halfway to the reversed crystal, on the one branch that the Berry phase follows over 7 points of a path from there to the crystal, which are interpolated and not relaxed. It is the charge that this route carries, and one that moves other atoms, or turns whole molecules, can give another size or the opposite sign.", "The reference was relaxed with its symmetry held, and is given with its own axes, origin and order of sites.", "The shifts of the crystal's sites run from the reference to the crystal, and are measured from the mean of the S atoms.", "The reference is the top of the path. Another route could be easier.", "The ideal field comes from the path's steepest slope of the energy against the polarisation, with the whole crystal turning over at once. Real crystals switch at far lower fields, by moving the walls between domains, if they don't break down first.", "Of six far references that were found, DFT was given only the two that a learned potential, PET-OMat, chose after relaxing each itself. No value here is the potential's.", "References were sought only in the crystal's primitive cell. An antipolar order that needs a larger cell wasn't tried, and could lie far lower, even below the crystal.", "Beside a near reference, a far one is taken for the top of the polar well only where a firm path with a low barrier leads to it.", "The remaining notes are on the crystal's structure and ground state.", "The gap in r²SCAN is typically 20 to 30% too narrow, by our tests."], "caution": "Some of these results are doubtful; see the notes after them.", "values": {"spontaneous_polarisation_μC_per_cm2": 65.6, "switching_barrier_upper_bound_meV_per_atom": 192, "polar_well_depth_upper_bound_meV_per_atom": 192, "ideal_switching_field_upper_bound_MV_per_cm": 41.9, "its_components_along_the_axes_μC_per_cm2": {"b": -65.6}, "quanta_between_branches_μC_per_cm2": {"b": 26.3}, "shifts_along_the_polarisation_Å": {"Zn1": 0.75, "Zn2": 0.83, "Al1": 0.75, "Al2": 0.77, "S1": 0.04, "S2": -0.05, "S3": 0.06, "S4": -0.04, "S5": -0.01}, "reference_band_gap_eV": 1.8, "reference_energy_above_the_crystal_meV_per_atom": 192, "reference_structure": {"space_group": "P2_1/m", "cell": {"a": 6.894, "b": 5.392, "c": 10.404, "beta": 109.21}, "sites": [["Zn", "2e", 0.0345, 0.25, 0.3917], ["Zn", "2e", 0.2257, 0.25, 0.8023], ["Al", "2e", 0.6238, 0.25, 0.6082], ["Al", "2e", 0.8349, 0.25, 0.9965], ["S", "2e", 0.1605, 0.25, 0.0043], ["S", "2e", 0.3767, 0.25, 0.4067], ["S", "2e", 0.5641, 0.25, 0.804], ["S", "2e", 0.7672, 0.25, 0.1915], ["S", "2e", 0.9488, 0.25, 0.5961]]}}, "structure": {"cell": {"a": 6.508, "b": 6.148, "c": 9.895, "beta": 109.16}, "sites": [["Zn", "2a", 0.0304, 0, 0.3893], ["Zn", "2a", 0.2388, 0.9863, 0.8077], ["Al", "2a", 0.1614, 0.4996, -0.0001], ["Al", "2a", 0.3712, 0.4972, 0.3968], ["S", "2a", 0.0406, 0.6156, 0.4009], ["S", "2a", 0.1639, 0.1299, 0.0037], ["S", "2a", 0.2433, 0.6119, 0.8091], ["S", "2a", 0.3758, 0.1286, 0.4057], ["S", "2a", 0.4276, 0.6228, 0.1983]], "relaxed_in": "r²SCAN", "starting_structure": "a calculated one from the Materials Project"}, "ground_state": {"method": "r²SCAN", "program": "dft", "energy_above_hull_meV_per_atom": 15, "magnetic_order": "none"}, "notes_on_the_results": {"notes": ["The path has a gap at every point that was calculated.", "The search went on to far references, which take a large shear, or a shift of over 1.2 Å for some atom or 0.56 Å as a root mean square. Their paths' values are printed only for comparison, since a real crystal may well not switch by so long a route.", "A far one, in space group C222_1, lies 202 meV per atom above the crystal. Its unrelaxed path's barrier is 324 meV per atom, and it carries 26.6 μC/cm².", "A far one, in space group P-1, lies 136 meV per atom above the crystal. Its unrelaxed path's barrier is 828 meV per atom, and it carries 66.1 μC/cm²."]}, "run_times": {"this_property": ["r²SCAN relaxation, 4 runs (18 atoms): from 10 s (24 k-points, 9 steps) to 20 s (24 k-points, 15 steps) on 16 vCPUs (Intel Xeon), summing to 52 s.", "r²SCAN relaxation (18 atoms, 24 k-points, 16 steps): 63 s on 4 vCPUs (Intel Xeon).", "r²SCAN single point, 2 runs (18 atoms, 120 k-points): 10 to 23 s each on 16 vCPUs (Intel Xeon).", "r²SCAN single point (18 atoms, 120 k-points): 30 s on 4 vCPUs (Intel Xeon).", "r²SCAN single point with band energies, 5 runs (18 atoms): from 6 s (24 k-points, bands at 22 k-points) to 15 s (24 k-points, bands at 105 k-points) on 16 vCPUs (Intel Xeon), summing to 61 s.", "r²SCAN single point with band energies (18 atoms, 36 k-points, bands at 5 k-points): 19 s on 4 vCPUs (Intel Xeon).", "r²SCAN single point with Berry-phase polarisation, 27 runs (18 atoms): from 6 s (120 k-points) to 20 s (5×5×5 k-mesh) on 16 vCPUs, summing to 5.3 min.", "r²SCAN single point with Berry-phase polarisation, 2 runs (18 atoms): 22 s (48 k-points) and 27 s (5×5×5 k-mesh) on 4 vCPUs (Intel Xeon).", "The learned potential PET-OMat, screening of polarisation-switching paths (18 atoms, 6 paths): 37 s on 4 vCPUs (AMD EPYC).", "Together these used 2.3 vCPU-hours."]}}